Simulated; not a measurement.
{"material": "Ba on AlSb(001)", "family": "semiconductors under one contact", "design": {"semiconductor": "AlSb", "face": "(001)", "contact": "Ba"}, "name": "Ba on AlSb(001)", "semiconductor": "AlSb", "semiconductor_face": "(001)", "contact": "Ba", "contact_structure": "bcc", "contact_space_group": "Im-3m", "spin": "none, so any magnetic order is left out", "terminating_element": null, "segregated_element": null, "method": "Periodic cells of alternating semiconductor and contact, each with two interfaces and its own orientation of the contact, which takes the strain. The learned potential PET-MAD chose each cell's endings and arrangement. Our DFT code then relaxed all but the semiconductor's middle in r²SCAN (PAW, 480 eV). A barrier joins r²SCAN's Fermi level to the bulk's HSE06 band edges through the electrostatic potential in that middle, with spin–orbit coupling in the valence edge. It and the interface energy are means of the cell's two interfaces. The interface energy is against the bulk semiconductor and the strained contact, whose strain energy is the learned potential's, at the chemical potentials given, and against the pure element for any added atoms. A relaxation has settled once its forces are under 0.12 eV/Å and the next step promises under 0.03 eV, or once they are under 0.35 eV/Å and two steps have gained under 0.03 eV.", "check_against_measurements": {"summary": "The calculated electron barriers were compared with 84 published values, for cleanly laid metals and a few silicides on 16 semiconductors, and their difference between two semiconductors under one contact was 0.42 eV off (root mean square), or 0.38 eV without two partly finished cases. Diamond, SiC, GaN and ZnO were then set aside, as their barriers had been 0.6 to 1.2 eV off in separate checks of changing the contact, and on the other eleven it was 0.30 eV off, against 0.58 eV for predicting none, with barriers that were 0.16 eV too low on average, and nearly 0.4 eV on ZnS, ZnTe and CdTe. The difference between two contacts on one III–V crystal was worse than predicting none, and so was that between two nitrides or other such compounds on Si or Ge. On Ge, counting a later comparison, six of the seven contacts that were calculated under 0.35 eV measure 0.49 to 0.60. The ordered alloys, InAs, GaSb, AlSb, AlP, BP, BAs, BeTe, CdSe, the polar faces of CdS, compound contacts on any of these but Si and Ge, hole barriers, interface energies and the effect of changing the face are unchecked.", "properties": {"electron barrier": {"bar": "missed, with an error in a change of 0.42 eV, against a bar of 0.40 and 1.50 for predicting no change, once two partly finished cases are counted", "least_change_taken_as_resolved": "0.45 eV"}}, "failed": {"a barrier's change between two contacts on one III–V crystal": "an error in a change of 0.22 eV, against a bar of 0.40 and 0.17 for predicting no change", "a barrier's change between two nitrides or other such compounds on Si or Ge": "an error in a change of 0.36 eV, against a bar of 0.40 and 0.26 for predicting no change"}}, "notes": ["every interface is clean and at 0 K; the search lets the outer 3 to 4 Å of each crystal mix, which for a reactive metal can take up most or all of the contact, as that may be only 11 Å thick", "the search is short and can miss the lowest arrangement, and the barriers have no image lowering or band bending", "the k-mesh is shifted to leave out the zone's centre, so states at a band's very edge aren't sampled; a negative barrier means that the Fermi level lies in the band, and its size is rough", "VASP supplied the band edges' small steps from the k-mesh to the true extrema, and the spin–orbit shift"], "caution": "Some of these results are doubtful; see the notes after them.", "electron_barrier_eV": 0.55, "hole_barrier_eV": 1.02, "hse06_band_gap_eV": 1.57, "interface_energy_J_per_m2": -2.53, "values_are": "means over the cells", "cells_without_a_result": 0, "barrier_standard_error_eV": 0.14, "barrier_standard_error_is": "from the 0.14 eV by which such a contact's cells usually scatter", "chemical_potentials_against_the_elements_eV": {"Al": -0.27, "Sb": -0.27, "Ba": 0.0}, "cells": [{"contact_face": "(100)", "contact_strains_percent": [-3.6, -3.6], "area_angstrom2": 95.5, "formula": "Al40Ba24Sb47", "electron_barrier_eV": 0.55, "hole_barrier_eV": 1.02, "interface_energy_J_per_m2": -2.53, "rough_electron_barriers_at_the_semiconductors_upper_and_lower_faces_from_the_field_in_its_middle_eV": [0.47, 0.64], "k_mesh": [4, 4, 1], "largest_force_eV_per_angstrom": 0.115, "relaxation_settled": true, "thickest_mixed_layer_angstrom": 7.9, "contact_atoms": 24, "contact_atoms_over_3.6_angstrom_from_the_semiconductors": 1, "structure_from_the_learned_potential": {"lattice_angstrom": [[4.37, 8.74, 0.0], [-8.74, 4.37, 0.0], [-2.056, 5.842, 39.589]], "species": ["Sb", "Sb", "Sb", "Ba", "Ba", "Ba", "Ba", "Sb", "Sb", "Sb", "Al", "Al", "Al", "Ba", "Ba", "Ba", "Ba", "Al", "Sb", "Sb", "Sb", "Al", "Sb", "Sb", "Al", "Al", "Al", "Al", "Al", "Sb", "Sb", "Sb", "Sb", "Sb", "Al", "Al", "Al", "Al", "Al", "Sb", "Sb", "Sb", "Sb", "Sb", "Al", "Al", "Al", "Al", "Al", "Sb", "Sb", "Sb", "Sb", "Sb", "Al", "Al", "Al", "Al", "Al", "Sb", "Sb", "Sb", "Sb", "Sb", "Al", "Al", "Al", "Al", "Al", "Sb", "Sb", "Sb", "Sb", "Sb", "Al", "Al", "Al", "Al", "Al", "Sb", "Sb", "Sb", "Sb", "Sb", "Al", "Al", "Al", "Al", "Ba", "Ba", "Ba", "Sb", "Sb", "Ba", "Al", "Sb", "Ba", "Sb", "Sb", "Ba", "Ba", "Ba", "Sb", "Ba", "Ba", "Ba", "Ba", "Ba", "Ba", "Ba", "Ba"], "cartesian_positions_angstrom": [[0.88, 5.793, -19.233], [-1.142, 12.67, -18.83], [2.95, 9.707, -18.322], [0.706, 5.538, -15.718], [-3.475, 7.099, -16.0], [-1.294, 12.162, -15.361], [-1.351, 1.157, -14.817], [4.173, 6.495, -15.202], [-2.442, 4.386, -14.316], [-0.45, 8.7, -14.74], [-6.772, 6.73, -14.382], [-5.385, 8.734, -13.749], [-2.742, 9.32, -13.462], [-4.412, 11.186, -11.543], [-0.136, 6.237, -11.975], [-4.136, 6.34, -11.79], [0.027, 10.905, -11.723], [-7.47, 6.522, -11.77], [-6.546, 8.712, -10.285], [-2.166, 8.687, -10.252], [-6.518, 4.429, -10.122], [-1.007, 2.102, -10.588], [2.032, 8.621, -10.024], [-2.133, 4.377, -9.877], [-4.345, 8.703, -8.637], [0.159, 4.379, -8.465], [-4.334, 13.121, -8.484], [-0.166, 8.749, -8.462], [-4.404, 4.406, -8.411], [-4.394, 2.191, -6.944], [-4.365, 6.616, -6.956], [-4.371, 10.881, -7.015], [0.01, 2.188, -6.953], [0.011, 6.565, -6.94], [2.185, 6.555, -5.408], [-2.185, 2.185, -5.408], [-2.185, 6.555, -5.408], [-2.185, 10.925, -5.408], [-6.555, 6.555, -5.408], [2.185, 8.74, -3.863], [-2.185, 4.37, -3.863], [-2.185, 8.74, -3.863], [-6.555, 4.37, -3.863], [2.185, 4.37, -3.863], [-4.37, 8.74, -2.318], [0.0, 0.0, -2.318], [0.0, 4.37, -2.318], [0.0, 8.74, -2.318], [-4.37, 4.37, -2.318], [-4.37, 10.925, -0.772], [0.0, 2.185, -0.772], [0.0, 6.555, -0.772], [-4.37, 2.185, -0.772], [-4.37, 6.555, -0.772], [-2.185, 6.555, 0.772], [-2.185, 10.925, 0.772], [-6.555, 6.555, 0.772], [2.185, 6.555, 0.772], [-2.185, 2.185, 0.772], [-2.185, 8.74, 2.318], [-6.555, 4.37, 2.318], [2.185, 4.37, 2.318], [2.185, 8.74, 2.318], [-2.185, 4.37, 2.318], [0.0, 4.37, 3.863], [0.0, 8.74, 3.863], [-4.37, 4.37, 3.863], [-4.37, 8.74, 3.863], [-4.37, 13.11, 3.863], [0.0, 6.555, 5.408], [-4.37, 2.185, 5.408], [-4.37, 6.555, 5.408], [-4.37, 10.925, 5.408], [0.0, 2.185, 5.408], [-6.515, 6.609, 6.959], [2.182, 6.524, 6.967], [-2.21, 2.13, 6.888], [-2.219, 6.696, 6.985], [-2.177, 10.937, 6.904], [1.943, 8.723, 8.453], [-6.33, 4.384, 8.446], [-2.223, 4.297, 8.486], [-2.118, 8.93, 8.602], [2.127, 4.328, 8.734], [-0.172, 3.146, 9.833], [-0.024, 0.374, 9.425], [-4.292, 9.188, 10.109], [-4.232, 3.438, 10.072], [-0.323, 6.63, 10.241], [-6.481, 5.931, 11.607], [-2.298, 1.092, 11.741], [-4.448, 11.636, 11.566], [-3.556, 7.622, 12.198], [-1.407, 10.383, 12.457], [-3.369, 4.793, 12.285], [-0.587, 4.005, 12.588], [2.498, 5.275, 13.779], [1.011, 8.446, 14.959], [-4.983, 4.467, 14.686], [0.35, -0.416, 15.02], [-2.162, 6.957, 15.063], [-2.121, 2.87, 15.432], [-4.473, 9.516, 16.832], [2.444, 7.97, 18.234], [-1.168, 10.468, 17.172], [0.919, 4.19, 17.682], [-4.485, 5.829, 18.094], [-0.493, 8.23, 21.51], [-4.193, 9.889, 20.507], [-2.152, 3.745, 20.914], [-6.764, 6.097, 21.332]]}, "structure_relaxed_in_r2scan": {"lattice_angstrom": [[4.37, 8.74, 0.0], [-8.74, 4.37, 0.0], [-1.939, 5.808, 39.848]], "species": ["Sb", "Sb", "Sb", "Ba", "Ba", "Ba", "Ba", "Sb", "Sb", "Sb", "Al", "Al", "Al", "Ba", "Ba", "Ba", "Ba", "Al", "Sb", "Sb", "Sb", "Al", "Sb", "Sb", "Al", "Al", "Al", "Al", "Al", "Sb", "Sb", "Sb", "Sb", "Sb", "Al", "Al", "Al", "Al", "Al", "Sb", "Sb", "Sb", "Sb", "Sb", "Al", "Al", "Al", "Al", "Al", "Sb", "Sb", "Sb", "Sb", "Sb", "Al", "Al", "Al", "Al", "Al", "Sb", "Sb", "Sb", "Sb", "Sb", "Al", "Al", "Al", "Al", "Al", "Sb", "Sb", "Sb", "Sb", "Sb", "Al", "Al", "Al", "Al", "Al", "Sb", "Sb", "Sb", "Sb", "Sb", "Al", "Al", "Al", "Al", "Ba", "Ba", "Ba", "Sb", "Sb", "Ba", "Al", "Sb", "Ba", "Sb", "Sb", "Ba", "Ba", "Ba", "Sb", "Ba", "Ba", "Ba", "Ba", "Ba", "Ba", "Ba", "Ba"], "cartesian_positions_angstrom": [[0.838, 5.757, -19.411], [-1.244, 12.595, -19.032], [2.863, 9.781, -18.556], [0.648, 5.529, -15.901], [-3.458, 7.126, -16.091], [-1.337, 12.221, -15.507], [-1.444, 1.086, -15.079], [4.15, 6.358, -15.63], [-2.49, 4.335, -14.342], [-0.468, 8.64, -14.87], [-6.871, 6.804, -14.398], [-5.41, 8.812, -13.923], [-2.744, 9.647, -13.75], [-4.365, 11.062, -11.498], [-0.094, 6.107, -12.074], [-4.094, 6.464, -11.881], [-0.056, 10.856, -11.87], [-7.426, 6.586, -11.76], [-6.554, 8.716, -10.14], [-2.126, 8.672, -10.148], [-6.511, 4.449, -10.135], [-1.042, 2.17, -10.694], [2.082, 8.656, -10.057], [-2.153, 4.413, -9.896], [-4.303, 8.673, -8.575], [0.111, 4.39, -8.436], [-4.32, 13.128, -8.513], [-0.107, 8.758, -8.463], [-4.411, 4.391, -8.432], [-4.386, 2.191, -6.928], [-4.368, 6.577, -6.926], [-4.37, 10.893, -7.004], [0.008, 2.178, -6.94], [0.014, 6.579, -6.919], [2.185, 6.555, -5.408], [-2.185, 2.185, -5.408], [-2.185, 6.555, -5.408], [-2.185, 10.925, -5.408], [-6.555, 6.555, -5.408], [2.185, 8.74, -3.863], [-2.185, 4.37, -3.863], [-2.185, 8.74, -3.863], [-6.555, 4.37, -3.863], [2.185, 4.37, -3.863], [-4.37, 8.74, -2.318], [0.0, 0.0, -2.318], [0.0, 4.37, -2.318], [0.0, 8.74, -2.318], [-4.37, 4.37, -2.318], [-4.37, 10.925, -0.772], [0.0, 2.185, -0.772], [0.0, 6.555, -0.772], [-4.37, 2.185, -0.772], [-4.37, 6.555, -0.772], [-2.185, 6.555, 0.772], [-2.185, 10.925, 0.772], [-6.555, 6.555, 0.772], [2.185, 6.555, 0.772], [-2.185, 2.185, 0.772], [-2.185, 8.74, 2.318], [-6.555, 4.37, 2.318], [2.185, 4.37, 2.318], [2.185, 8.74, 2.318], [-2.185, 4.37, 2.318], [0.0, 4.37, 3.863], [0.0, 8.74, 3.863], [-4.37, 4.37, 3.863], [-4.37, 8.74, 3.863], [-4.37, 13.11, 3.863], [0.0, 6.555, 5.408], [-4.37, 2.185, 5.408], [-4.37, 6.555, 5.408], [-4.37, 10.925, 5.408], [0.0, 2.185, 5.408], [-6.515, 6.597, 6.976], [2.182, 6.521, 6.979], [-2.207, 2.112, 6.896], [-2.219, 6.654, 6.985], [-2.18, 10.929, 6.912], [1.952, 8.713, 8.451], [-6.333, 4.374, 8.452], [-2.239, 4.264, 8.49], [-2.155, 8.889, 8.547], [2.128, 4.328, 8.727], [-0.168, 3.162, 9.862], [-0.021, 0.326, 9.473], [-4.272, 9.166, 10.122], [-4.257, 3.47, 10.118], [-0.384, 6.674, 10.294], [-6.488, 5.954, 11.645], [-2.303, 1.102, 11.769], [-4.443, 11.596, 11.541], [-3.57, 7.646, 12.223], [-1.373, 10.425, 12.578], [-3.377, 4.744, 12.354], [-0.556, 4.019, 12.584], [2.526, 5.281, 13.814], [1.069, 8.466, 14.988], [-4.956, 4.532, 14.686], [0.381, -0.454, 15.049], [-2.123, 6.991, 15.068], [-2.083, 2.907, 15.461], [-4.416, 9.546, 16.868], [2.495, 7.956, 18.29], [-1.12, 10.504, 17.258], [0.971, 4.216, 17.706], [-4.485, 5.995, 18.082], [-0.389, 8.182, 21.651], [-4.185, 9.954, 20.583], [-2.133, 3.765, 20.814], [-6.725, 6.043, 21.442]]}}], "notes_on_the_results": {"notes": ["in cell 1 the two interfaces together are rich in the semiconductor's anions, as the search could choose among a face's endings and add atoms; a real contact with fewer to draw on could have another barrier", "the chemical potentials given are in the middle of the range that the two crystals allow; the search could add or remove atoms at those, as if from a reservoir, and the interface energy includes what that gained; had the two crystals been their only source, with pure elements left over, the same cells would give about −2.4 J/m², or less if those elements reacted in turn", "in its cell the two crystals have mixed, so the interface isn't abrupt: the barrier there is that of the mixed layer found, and not of the contact's own crystal and face, and the interface energy includes the heat of that reaction, as far as this thin cell and short search let it go", "in cell 1 the thin contact has sheared, changed its structure or lost its order, as most atoms in its middle have left its crystal's sites, and the interface energy includes what that gained"]}, "run_times": ["structure search with the learned potential PET-MAD, 2 runs (111 to 122 atoms): 391 to 649 s each on 16 vCPUs (AMD EPYC, Intel Xeon).", "r²SCAN relaxation in our DFT code (111 atoms): 229 s on 16 vCPUs (AMD EPYC).", "r²SCAN single point in our DFT code (111 atoms): 679 s on 16 vCPUs (AMD EPYC)."]}